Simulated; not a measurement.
{"material": "Rh on InAs(110)", "family": "semiconductors under one contact", "design": {"semiconductor": "InAs", "face": "(110)", "contact": "Rh"}, "name": "Rh on InAs(110)", "semiconductor": "InAs", "semiconductor_face": "(110)", "contact": "Rh", "contact_structure": "fcc", "contact_space_group": "Fm-3m", "spin": "none, so any magnetic order is left out", "terminating_element": null, "segregated_element": null, "method": "Periodic cells of alternating semiconductor and contact, each with two interfaces and its own orientation of the contact, which takes the strain. The learned potential PET-MAD chose each cell's endings and arrangement. Our DFT code then relaxed all but the semiconductor's middle in r²SCAN (PAW, 480 eV). A barrier joins r²SCAN's Fermi level to the bulk's HSE06 band edges through the electrostatic potential in that middle, with spin–orbit coupling in the valence edge. It and the interface energy are means of the cell's two interfaces. The interface energy is against the bulk semiconductor and the strained contact, whose strain energy is the learned potential's, at the chemical potentials given, which are in the middle of any range that is left free, and against the pure element for any added atoms. That with no reservoir has each cell at the potentials that favour it least, of those that the two crystals allow. A relaxation has settled once its forces are under 0.12 eV/Å and the next step promises under 0.03 eV, or once they are under 0.35 eV/Å and two steps have gained under 0.03 eV.", "check_against_measurements": {"summary": "The calculated electron barriers were compared with 84 published values, for cleanly laid metals and a few silicides on 16 semiconductors, and their difference between two semiconductors under one contact was 0.42 eV off (root mean square), or 0.38 eV without two partly finished cases. Diamond, SiC, GaN and ZnO were then set aside, as their barriers had been 0.6 to 1.2 eV off in separate checks of changing the contact, and on the other eleven it was 0.30 eV off, against 0.58 eV for predicting none, with barriers that were 0.16 eV too low on average, and nearly 0.4 eV on ZnS, ZnTe and CdTe. The difference between two contacts on one III–V crystal was worse than predicting none, and so was that between two nitrides or other such compounds on Si or Ge. On Ge, counting a later comparison, six of the seven contacts that were calculated under 0.35 eV measure 0.49 to 0.60. The ordered alloys, InAs, GaSb, AlSb, AlP, BP, BAs, BeTe, CdSe, the polar faces of CdS, compound contacts on any of these but Si and Ge, hole barriers, interface energies and the effect of changing the face are unchecked.", "properties": {"electron barrier": {"bar": "missed, with an error in a change of 0.42 eV, against a bar of 0.40 and 1.50 for predicting no change, once two partly finished cases are counted", "least_change_taken_as_resolved": "0.45 eV"}}, "failed": {"a barrier's change between two contacts on one III–V crystal": "an error in a change of 0.22 eV, against a bar of 0.40 and 0.17 for predicting no change", "a barrier's change between two nitrides or other such compounds on Si or Ge": "an error in a change of 0.36 eV, against a bar of 0.40 and 0.26 for predicting no change"}}, "notes": ["arsenic's chemical potential is against its layers as r²SCAN relaxed them, which lie much further apart than in grey arsenic", "every interface is clean and at 0 K; the search lets the outer 3 to 4 Å of each crystal mix, which for a reactive metal can take up most or all of the contact, as that may be only 11 Å thick", "the search is short and can miss the lowest arrangement, and the barriers have no image lowering or band bending", "the k-mesh is shifted to leave out the zone's centre, so states at a band's very edge aren't sampled; a negative barrier means that the Fermi level lies in the band, and its size is rough", "VASP supplied the band edges' small steps from the k-mesh to the true extrema, and the spin–orbit shift"], "caution": "Some of these results are doubtful; see the notes after them.", "electron_barrier_eV": -0.51, "hole_barrier_eV": 0.76, "hse06_band_gap_eV": 0.25, "interface_energy_J_per_m2": 0.26, "interface_energy_with_no_reservoir_J_per_m2": 0.28, "values_are": "means over the cells", "cells_without_a_result": 0, "barrier_standard_error_eV": 0.1, "barrier_standard_error_is": "from the 0.14 eV by which such a contact's cells usually scatter", "chemical_potentials_against_the_elements_eV": {"In": -0.39, "As": -0.39, "Rh": 0.0}, "cells": [{"contact_face": "(110)", "contact_strains_percent": [-1.6, -1.6], "area_angstrom2": 79.1, "formula": "As43In43Rh75", "electron_barrier_eV": -0.45, "hole_barrier_eV": 0.7, "interface_energy_J_per_m2": 0.11, "k_mesh": [4, 4, 1], "largest_force_eV_per_angstrom": 0.056, "relaxation_settled": true, "thickest_mixed_layer_angstrom": 5.7, "contact_atoms": 75, "contact_atoms_over_3.6_angstrom_from_the_semiconductors": 22, "structure_from_the_learned_potential": {"lattice_angstrom": [[4.319, 6.108, 0.0], [-8.638, 6.108, 0.0], [-0.088, -1.517, 41.438]], "species": ["Rh", "Rh", "Rh", "Rh", "Rh", "Rh", "Rh", "As", "As", "Rh", "Rh", "Rh", "As", "As", "As", "Rh", "Rh", "Rh", "Rh", "Rh", "As", "As", "Rh", "In", "In", "Rh", "In", "In", "In", "Rh", "Rh", "Rh", "Rh", "Rh", "In", "As", "In", "As", "In", "In", "As", "In", "As", "As", "In", "In", "As", "In", "As", "In", "As", "In", "As", "In", "As", "In", "As", "In", "As", "In", "As", "In", "As", "In", "As", "In", "As", "In", "As", "In", "As", "In", "As", "In", "As", "In", "As", "In", "As", "In", "As", "In", "As", "In", "As", "In", "In", "As", "As", "In", "As", "As", "In", "As", "In", "Rh", "As", "In", "In", "Rh", "As", "Rh", "In", "Rh", "Rh", "In", "In", "Rh", "Rh", "As", "Rh", "In", "Rh", "As", "In", "Rh", "Rh", "Rh", "Rh", "As", "As", "Rh", "Rh", "Rh", "Rh", "Rh", "Rh", "Rh", "Rh", "Rh", "Rh", "Rh", "Rh", "Rh", "Rh", "Rh", "Rh", "Rh", "Rh", "Rh", "Rh", "Rh", "Rh", "Rh", "Rh", "Rh", "Rh", "Rh", "Rh", "Rh", "Rh", "Rh", "Rh", "Rh", "Rh", "Rh", "Rh", "Rh", "Rh", "Rh", "Rh"], "cartesian_positions_angstrom": [[0.263, 3.611, -17.399], [-6.236, 8.281, -17.407], [-3.939, 11.353, -17.331], [-4.145, 6.674, -17.281], [2.507, 7.152, -17.017], [-1.816, 5.332, -17.189], [-1.631, 9.978, -17.068], [-3.296, 3.212, -16.805], [-2.444, 7.927, -16.182], [2.491, 4.606, -15.921], [-0.153, 7.418, -15.846], [-6.412, 6.137, -15.587], [0.148, 5.074, -15.586], [-0.205, 0.447, -15.332], [-5.326, 8.558, -15.27], [-1.712, 3.476, -15.012], [-3.306, 9.845, -14.812], [0.982, 2.535, -14.69], [-3.917, 6.784, -14.564], [-4.512, 3.921, -14.578], [0.924, 8.026, -13.697], [-2.732, 5.068, -13.358], [-0.354, 5.752, -13.359], [2.319, 4.803, -13.24], [-2.055, 8.112, -13.134], [-8.267, 6.355, -12.94], [-6.099, 4.919, -12.589], [-0.469, 2.89, -12.511], [-6.045, 7.845, -12.516], [2.122, 7.074, -11.834], [-3.872, 6.578, -11.708], [-4.323, 9.787, -11.69], [-0.12, 9.109, -11.484], [-1.931, 4.613, -11.117], [-0.181, 6.512, -10.721], [3.898, 5.846, -10.652], [-2.536, 8.556, -10.11], [-4.079, 4.948, -9.994], [-6.153, 9.344, -9.805], [-2.351, 2.475, -9.658], [-0.047, 4.188, -9.367], [-8.572, 6.137, -7.704], [-6.401, 7.71, -7.672], [-2.195, 7.68, -7.613], [-4.311, 6.102, -7.529], [-0.099, 6.089, -7.464], [2.124, 7.481, -7.374], [-2.16, 9.162, -5.399], [-4.319, 4.581, -5.399], [-6.478, 9.162, -5.399], [-4.319, 10.689, -5.399], [-2.16, 3.054, -5.399], [0.0, 4.581, -5.399], [-4.319, 6.108, -3.239], [-2.16, 7.635, -3.239], [-8.638, 6.108, -3.239], [-6.478, 7.635, -3.239], [0.0, 6.108, -3.239], [-2.16, 1.527, -3.239], [-2.16, 9.162, -1.08], [-4.319, 4.581, -1.08], [-6.478, 9.162, -1.08], [-4.319, 10.689, -1.08], [-2.16, 3.054, -1.08], [0.0, 4.581, -1.08], [-4.319, 6.108, 1.08], [-2.16, 7.635, 1.08], [-8.638, 6.108, 1.08], [-6.478, 7.635, 1.08], [0.0, 6.108, 1.08], [-2.16, 1.527, 1.08], [-2.16, 9.162, 3.239], [-4.319, 4.581, 3.239], [-6.478, 9.162, 3.239], [-4.319, 10.689, 3.239], [-2.16, 3.054, 3.239], [0.0, 4.581, 3.239], [-4.319, 6.108, 5.399], [-2.16, 7.635, 5.399], [-8.638, 6.108, 5.399], [-6.478, 7.635, 5.399], [0.0, 6.108, 5.399], [-2.16, 1.527, 5.399], [-2.196, 9.245, 7.459], [-4.272, 4.509, 7.48], [2.12, 3.117, 7.497], [-2.034, 3.057, 7.519], [-4.354, 10.736, 7.621], [0.013, 4.708, 7.737], [-4.283, 6.236, 9.392], [-2.071, 7.658, 9.555], [-2.174, 1.561, 9.683], [4.165, 5.936, 9.955], [-6.434, 7.781, 9.937], [0.037, 6.032, 10.204], [-6.451, 5.541, 11.155], [-2.77, 9.253, 11.364], [-1.786, 3.392, 11.54], [2.158, 3.879, 11.645], [-4.722, 7.654, 11.909], [-4.051, 5.218, 12.04], [-0.006, 4.99, 12.634], [-7.452, 7.22, 12.904], [-4.202, 10.341, 13.001], [-1.26, 9.878, 13.151], [-1.437, 7.198, 13.193], [1.914, 6.576, 13.336], [-0.888, 2.571, 13.911], [-3.78, 6.071, 14.262], [-4.738, 8.241, 14.279], [1.826, 3.47, 14.447], [-3.545, 3.047, 14.702], [4.07, 6.219, 14.927], [-6.725, 4.802, 14.895], [-1.38, 4.899, 15.022], [-1.959, 8.312, 15.765], [-6.226, 6.937, 15.774], [0.27, 6.779, 15.943], [-4.247, 9.837, 15.945], [0.356, 2.264, 16.037], [2.245, 5.261, 16.174], [-1.773, 1.604, 16.982], [0.13, 4.435, 17.301], [-6.2, 4.524, 17.275], [-4.104, 7.55, 17.306], [-1.991, 6.066, 17.337], [-4.07, 2.976, 17.35], [-6.305, 9.071, 17.429], [-8.344, 6.044, 17.489], [0.216, 6.817, 18.661], [-1.983, 3.743, 18.689], [-1.924, 8.36, 18.642], [-4.094, 5.249, 18.625], [-4.069, 9.848, 18.706], [-6.209, 6.767, 18.689], [2.386, 5.314, 18.677], [0.195, 2.216, 18.754], [-1.934, 6.042, 20.012], [-4.095, 2.974, 20.056], [-4.074, 7.561, 20.002], [-6.244, 4.506, 20.082], [-6.249, 9.114, 20.046], [-8.431, 6.023, 20.084], [0.227, 4.536, 20.036], [-1.967, 1.455, 19.988], [-4.07, 5.291, 21.386], [-1.942, 8.3, 21.446], [-6.236, 6.818, 21.383], [-4.121, 9.796, 21.426], [0.241, 2.242, 21.407], [2.344, 5.271, 21.472], [-1.912, 3.79, 21.413], [0.189, 6.772, 21.427], [-6.282, 4.5, 22.732], [-4.094, 7.542, 22.78], [-8.457, 5.975, 22.729], [-6.247, 9.12, 22.787], [-1.927, 1.461, 22.638], [0.252, 4.549, 22.821], [-4.106, 2.982, 22.702], [-1.912, 6.051, 22.811]]}, "structure_relaxed_in_r2scan": {"lattice_angstrom": [[4.319, 6.108, 0.0], [-8.638, 6.108, 0.0], [-0.097, -1.507, 41.43]], "species": ["Rh", "Rh", "Rh", "Rh", "Rh", "Rh", "Rh", "As", "As", "Rh", "Rh", "Rh", "As", "As", "As", "Rh", "Rh", "Rh", "Rh", "Rh", "As", "As", "Rh", "In", "In", "Rh", "In", "In", "In", "Rh", "Rh", "Rh", "Rh", "Rh", "In", "As", "In", "As", "In", "In", "As", "In", "As", "As", "In", "In", "As", "In", "As", "In", "As", "In", "As", "In", "As", "In", "As", "In", "As", "In", "As", "In", "As", "In", "As", "In", "As", "In", "As", "In", "As", "In", "As", "In", "As", "In", "As", "In", "As", "In", "As", "In", "As", "In", "As", "In", "In", "As", "As", "In", "As", "As", "In", "As", "In", "Rh", "As", "In", "In", "Rh", "As", "Rh", "In", "Rh", "Rh", "In", "In", "Rh", "Rh", "As", "Rh", "In", "Rh", "As", "In", "Rh", "Rh", "Rh", "Rh", "As", "As", "Rh", "Rh", "Rh", "Rh", "Rh", "Rh", "Rh", "Rh", "Rh", "Rh", "Rh", "Rh", "Rh", "Rh", "Rh", "Rh", "Rh", "Rh", "Rh", "Rh", "Rh", "Rh", "Rh", "Rh", "Rh", "Rh", "Rh", "Rh", "Rh", "Rh", "Rh", "Rh", "Rh", "Rh", "Rh", "Rh", "Rh", "Rh", "Rh", "Rh"], "cartesian_positions_angstrom": [[0.303, 3.605, -17.377], [-6.194, 8.292, -17.389], [-3.938, 11.359, -17.347], [-4.107, 6.703, -17.309], [2.54, 7.106, -17.049], [-1.793, 5.311, -17.21], [-1.724, 9.924, -17.156], [-3.248, 3.236, -16.825], [-2.419, 7.879, -16.17], [2.539, 4.599, -15.882], [-0.122, 7.427, -15.957], [-6.343, 6.084, -15.692], [0.189, 5.09, -15.619], [-0.17, 0.42, -15.352], [-5.309, 8.529, -15.25], [-1.674, 3.475, -15.019], [-3.272, 9.826, -14.833], [0.998, 2.478, -14.731], [-3.898, 6.769, -14.556], [-4.445, 3.936, -14.66], [0.822, 8.034, -13.674], [-2.708, 5.05, -13.38], [-0.356, 5.776, -13.405], [2.289, 4.793, -13.205], [-2.13, 8.14, -13.067], [-8.305, 6.36, -12.962], [-6.096, 4.936, -12.683], [-0.44, 2.902, -12.548], [-6.079, 7.859, -12.44], [2.128, 7.107, -11.878], [-3.905, 6.51, -11.755], [-4.349, 9.828, -11.666], [-0.154, 9.127, -11.465], [-1.92, 4.596, -11.144], [-0.165, 6.493, -10.767], [3.94, 5.911, -10.635], [-2.566, 8.563, -10.13], [-4.082, 4.953, -9.962], [-6.127, 9.466, -9.727], [-2.4, 2.465, -9.676], [-0.08, 4.175, -9.324], [-8.587, 6.119, -7.759], [-6.423, 7.716, -7.652], [-2.215, 7.698, -7.608], [-4.323, 6.105, -7.539], [-0.128, 6.09, -7.481], [2.107, 7.477, -7.375], [-2.16, 9.162, -5.399], [-4.319, 4.581, -5.399], [-6.478, 9.162, -5.399], [-4.319, 10.689, -5.399], [-2.16, 3.054, -5.399], [0.0, 4.581, -5.399], [-4.319, 6.108, -3.239], [-2.16, 7.635, -3.239], [-8.638, 6.108, -3.239], [-6.478, 7.635, -3.239], [0.0, 6.108, -3.239], [-2.16, 1.527, -3.239], [-2.16, 9.162, -1.08], [-4.319, 4.581, -1.08], [-6.478, 9.162, -1.08], [-4.319, 10.689, -1.08], [-2.16, 3.054, -1.08], [0.0, 4.581, -1.08], [-4.319, 6.108, 1.08], [-2.16, 7.635, 1.08], [-8.638, 6.108, 1.08], [-6.478, 7.635, 1.08], [0.0, 6.108, 1.08], [-2.16, 1.527, 1.08], [-2.16, 9.162, 3.239], [-4.319, 4.581, 3.239], [-6.478, 9.162, 3.239], [-4.319, 10.689, 3.239], [-2.16, 3.054, 3.239], [0.0, 4.581, 3.239], [-4.319, 6.108, 5.399], [-2.16, 7.635, 5.399], [-8.638, 6.108, 5.399], [-6.478, 7.635, 5.399], [0.0, 6.108, 5.399], [-2.16, 1.527, 5.399], [-2.207, 9.237, 7.48], [-4.272, 4.489, 7.459], [2.117, 3.1, 7.529], [-2.017, 3.041, 7.553], [-4.363, 10.728, 7.595], [0.014, 4.718, 7.72], [-4.372, 6.22, 9.382], [-2.133, 7.617, 9.548], [-2.173, 1.549, 9.711], [4.124, 5.836, 10.003], [-6.53, 7.79, 9.954], [0.024, 6.035, 10.241], [-6.43, 5.569, 11.14], [-2.784, 9.274, 11.313], [-1.82, 3.371, 11.596], [2.178, 3.93, 11.656], [-4.755, 7.671, 11.91], [-4.064, 5.22, 12.074], [-0.023, 4.978, 12.664], [-7.48, 7.3, 12.887], [-4.199, 10.311, 13.041], [-1.312, 9.884, 13.124], [-1.448, 7.216, 13.196], [1.883, 6.546, 13.454], [-0.933, 2.574, 13.974], [-3.799, 6.103, 14.274], [-4.786, 8.267, 14.294], [1.809, 3.567, 14.491], [-3.6, 3.095, 14.713], [4.132, 6.203, 14.878], [-6.647, 4.807, 14.938], [-1.42, 4.928, 15.022], [-1.957, 8.295, 15.783], [-6.193, 6.942, 15.818], [0.296, 6.787, 15.881], [-4.198, 9.852, 15.953], [0.382, 2.238, 16.076], [2.306, 5.306, 16.27], [-1.784, 1.62, 16.975], [0.149, 4.439, 17.25], [-6.196, 4.517, 17.295], [-4.071, 7.57, 17.31], [-1.966, 6.08, 17.334], [-4.07, 2.98, 17.336], [-6.265, 9.082, 17.419], [-8.342, 6.05, 17.457], [0.243, 6.818, 18.644], [-1.964, 3.76, 18.677], [-1.911, 8.362, 18.651], [-4.089, 5.251, 18.615], [-4.064, 9.853, 18.702], [-6.203, 6.785, 18.698], [2.405, 5.314, 18.711], [0.206, 2.228, 18.731], [-1.921, 6.05, 20.004], [-4.071, 2.984, 20.054], [-4.069, 7.573, 19.996], [-6.223, 4.519, 20.074], [-6.238, 9.115, 20.053], [-8.414, 6.033, 20.068], [0.234, 4.537, 20.013], [-1.946, 1.472, 20.004], [-4.056, 5.305, 21.382], [-1.921, 8.31, 21.418], [-6.222, 6.823, 21.384], [-4.106, 9.812, 21.419], [0.254, 2.247, 21.402], [2.362, 5.283, 21.451], [-1.904, 3.798, 21.412], [0.211, 6.788, 21.395], [-6.273, 4.515, 22.721], [-4.073, 7.557, 22.786], [-8.434, 5.992, 22.713], [-6.246, 9.122, 22.775], [-1.909, 1.462, 22.645], [0.258, 4.548, 22.781], [-4.098, 2.989, 22.707], [-1.906, 6.053, 22.791]]}}, {"contact_face": "(311)", "contact_strains_percent": [1.0, -3.1], "area_angstrom2": 105.5, "formula": "As52In53Rh98", "electron_barrier_eV": -0.56, "hole_barrier_eV": 0.81, "interface_energy_J_per_m2": 0.42, "rough_electron_barriers_at_the_semiconductors_upper_and_lower_faces_from_the_field_in_its_middle_eV": [-0.67, -0.46], "depth_of_the_deepest_atom_whose_bonding_differs_from_the_bulks_angstrom": 4.4, "k_mesh": [4, 2, 1], "largest_force_eV_per_angstrom": 0.073, "relaxation_settled": true, "thickest_mixed_layer_angstrom": 3.4, "contact_atoms": 98, "contact_atoms_over_3.6_angstrom_from_the_semiconductors": 46, "structure_from_the_learned_potential": {"lattice_angstrom": [[-8.638, 0.0, 0.0], [-4.319, -12.216, 0.0], [-4.714, -1.741, 39.684]], "species": ["Rh", "Rh", "Rh", "Rh", "Rh", "Rh", "Rh", "Rh", "Rh", "Rh", "Rh", "Rh", "Rh", "Rh", "Rh", "Rh", "Rh", "In", "As", "Rh", "Rh", "Rh", "Rh", "Rh", "As", "In", "Rh", "As", "In", "In", "Rh", "Rh", "Rh", "In", "Rh", "As", "Rh", "In", "In", "As", "In", "As", "As", "As", "In", "As", "As", "In", "In", "In", "As", "As", "In", "In", "As", "As", "In", "As", "As", "In", "In", "In", "As", "In", "As", "In", "As", "In", "As", "In", "As", "In", "As", "In", "As", "In", "As", "In", "As", "In", "As", "In", "As", "In", "As", "In", "As", "In", "As", "In", "As", "In", "As", "In", "As", "In", "As", "In", "As", "In", "As", "In", "As", "In", "As", "In", "As", "In", "As", "As", "As", "In", "As", "In", "In", "In", "As", "In", "In", "In", "In", "As", "As", "As", "As", "Rh", "Rh", "Rh", "As", "As", "As", "As", "Rh", "Rh", "Rh", "In", "In", "Rh", "In", "In", "Rh", "Rh", "Rh", "Rh", "Rh", "Rh", "Rh", "Rh", "Rh", "Rh", "Rh", "Rh", "Rh", "Rh", "Rh", "Rh", "Rh", "Rh", "Rh", "Rh", "Rh", "Rh", "Rh", "Rh", "Rh", "Rh", "Rh", "Rh", "Rh", "Rh", "Rh", "Rh", "Rh", "Rh", "Rh", "Rh", "Rh", "Rh", "Rh", "Rh", "Rh", "Rh", "Rh", "Rh", "Rh", "Rh", "Rh", "Rh", "Rh", "Rh", "Rh", "Rh", "Rh", "Rh", "Rh", "Rh", "Rh", "Rh", "Rh", "Rh", "Rh", "Rh", "Rh"], "cartesian_positions_angstrom": [[-8.834, -9.564, -17.851], [-4.505, -2.777, -17.837], [-4.536, -0.009, -17.826], [-8.824, -4.172, -17.807], [-4.553, -10.911, -17.785], [-8.844, -1.407, -17.765], [-4.502, -5.508, -17.768], [-8.793, -6.876, -17.754], [-4.481, -8.203, -17.703], [-6.536, -9.544, -16.672], [-2.175, -2.833, -16.655], [-10.823, -10.888, -16.674], [-2.134, -5.568, -16.612], [-6.462, -6.841, -16.608], [-6.416, -1.346, -16.57], [-10.713, -8.251, -16.568], [-2.237, -0.065, -16.569], [-6.408, -4.116, -16.433], [-4.027, -1.46, -15.752], [-8.447, -2.709, -15.518], [-4.178, -9.64, -15.464], [-8.456, -0.04, -15.432], [-8.775, -9.995, -15.328], [-4.07, -6.987, -15.207], [-8.896, -5.065, -15.225], [-3.912, -4.354, -14.905], [-8.507, -7.374, -14.849], [-6.171, -8.087, -14.54], [-6.383, -11.009, -14.252], [-10.344, -11.897, -14.158], [-5.608, -2.38, -14.04], [-6.358, -5.624, -13.911], [-2.36, -2.322, -13.868], [-10.792, -8.545, -13.811], [-10.654, -5.793, -13.609], [-8.756, -1.434, -13.495], [-8.535, -3.869, -13.07], [-4.291, -6.362, -12.303], [-8.43, -6.534, -12.227], [-6.262, -3.876, -12.236], [-4.002, -1.118, -12.155], [-2.084, -3.937, -12.093], [-10.846, -10.484, -11.915], [-6.851, -11.012, -11.692], [-4.389, -11.894, -11.404], [-4.362, -7.612, -9.912], [-8.595, -7.571, -9.806], [-6.515, -9.172, -9.765], [-10.773, -9.062, -9.701], [-6.445, -3.1, -9.623], [-4.343, -1.561, -9.599], [-8.586, -1.557, -9.568], [-2.157, -3.009, -9.516], [-4.343, -6.192, -7.619], [-10.788, -10.636, -7.584], [-6.452, -10.66, -7.579], [-8.63, -6.134, -7.558], [-6.476, -4.655, -7.536], [-2.173, -4.68, -7.523], [-8.625, -12.148, -7.511], [-12.932, -12.177, -7.486], [-6.478, -3.054, -5.399], [-8.638, -7.635, -5.399], [-2.16, -3.054, -5.399], [-4.319, -7.635, -5.399], [-6.478, -9.162, -5.399], [-4.319, -1.527, -5.399], [-10.797, -9.162, -5.399], [-8.638, -1.527, -5.399], [-4.319, 0.0, -3.239], [-6.478, -4.581, -3.239], [0.0, 0.0, -3.239], [-2.16, -4.581, -3.239], [-4.319, -6.108, -3.239], [-6.478, -10.689, -3.239], [-8.638, -6.108, -3.239], [-10.797, -10.689, -3.239], [-6.478, -9.162, -1.08], [-4.319, -1.527, -1.08], [-10.797, -9.162, -1.08], [-8.638, -1.527, -1.08], [-2.16, -3.054, -1.08], [-4.319, -7.635, -1.08], [-6.478, -3.054, -1.08], [-8.638, -7.635, -1.08], [-4.319, -6.108, 1.08], [-6.478, -10.689, 1.08], [-8.638, -6.108, 1.08], [-10.797, -10.689, 1.08], [-8.638, 0.0, 1.08], [-2.16, -4.581, 1.08], [-4.319, 0.0, 1.08], [-6.478, -4.581, 1.08], [-2.16, -3.054, 3.239], [-4.319, -7.635, 3.239], [-6.478, -3.054, 3.239], [-8.638, -7.635, 3.239], [-10.797, -9.162, 3.239], [-8.638, -1.527, 3.239], [-6.478, -9.162, 3.239], [-4.319, -1.527, 3.239], [-8.638, 0.0, 5.399], [-2.16, -4.581, 5.399], [-4.319, 0.0, 5.399], [-6.478, -4.581, 5.399], [-8.638, -6.108, 5.399], [-10.797, -10.689, 5.399], [-4.319, -6.108, 5.399], [-6.478, -10.689, 5.399], [-8.646, -7.809, 7.431], [-4.31, -7.67, 7.497], [-6.465, -2.978, 7.503], [-8.669, -1.541, 7.52], [-6.437, -9.224, 7.538], [-2.161, -3.082, 7.579], [-10.845, -9.26, 7.602], [-4.273, -1.509, 7.693], [-8.522, -11.78, 9.617], [-12.94, -12.209, 9.639], [-4.075, -6.435, 9.733], [-8.438, -6.796, 9.764], [-10.857, -10.587, 9.924], [-2.04, -4.352, 9.988], [-6.326, -10.366, 9.967], [-6.256, -4.143, 10.033], [-5.234, -1.93, 10.215], [-8.419, -4.594, 11.052], [-4.238, -4.462, 11.379], [-8.528, -2.118, 11.43], [-4.061, -8.455, 11.539], [-8.87, -8.603, 11.813], [-3.639, -1.778, 11.874], [-6.418, -8.87, 12.004], [-1.826, -3.256, 12.252], [-10.888, -9.851, 12.273], [-10.49, -6.014, 12.428], [-6.361, -0.347, 12.43], [-6.493, -3.148, 12.405], [-6.396, -6.015, 12.463], [-6.379, -11.477, 12.618], [-8.445, -7.255, 13.749], [-8.534, -1.782, 13.78], [-8.456, -9.975, 13.785], [-4.123, -3.168, 13.81], [-8.479, -4.498, 13.844], [-4.081, -0.466, 13.862], [-4.074, -11.277, 13.861], [-4.077, -5.859, 13.862], [-4.181, -8.563, 13.849], [-10.435, -8.602, 14.928], [-6.094, -4.487, 14.928], [-6.111, -1.816, 14.942], [-6.088, -9.927, 14.989], [-10.363, -11.275, 14.988], [-6.089, -7.233, 14.993], [-1.784, -3.167, 15.0], [-1.738, -0.465, 15.07], [-10.371, -5.884, 15.088], [-3.705, -9.942, 16.141], [-8.05, -8.586, 16.081], [-3.718, -7.236, 16.106], [-8.024, -0.44, 16.104], [-8.028, -11.289, 16.145], [-8.041, -3.165, 16.112], [-3.739, -1.824, 16.119], [-8.03, -5.851, 16.135], [-3.726, -4.532, 16.128], [-5.678, -11.282, 17.296], [-9.999, -9.934, 17.3], [-5.687, -8.585, 17.296], [-1.373, -1.813, 17.31], [-5.688, -0.439, 17.268], [-10.004, -4.508, 17.333], [-5.7, -3.168, 17.289], [-10.004, -7.248, 17.301], [-5.689, -5.883, 17.287], [-3.343, -0.439, 18.441], [-11.965, -11.31, 18.451], [-7.648, -9.935, 18.44], [-3.348, -3.148, 18.427], [-7.656, -1.796, 18.416], [-3.338, -5.865, 18.45], [-7.657, -4.524, 18.456], [-3.331, -8.601, 18.44], [-7.652, -7.242, 18.426], [-5.313, -1.797, 19.567], [-0.994, -0.434, 19.556], [-9.62, -11.292, 19.569], [-5.302, -4.512, 19.574], [-9.628, -3.145, 19.578], [-5.295, -7.244, 19.585], [-9.614, -5.905, 19.597], [-5.3, -9.942, 19.592], [-9.61, -8.601, 19.6], [-7.253, -3.148, 20.724], [-2.978, -1.793, 20.763], [-7.271, -0.468, 20.726], [-7.274, -5.898, 20.762], [-2.959, -4.497, 20.747], [-7.248, -8.601, 20.769], [-2.94, -7.227, 20.716], [-7.298, -11.274, 20.733], [-11.565, -9.927, 20.762]]}, "structure_relaxed_in_r2scan": {"lattice_angstrom": [[-8.638, 0.0, 0.0], [-4.319, -12.216, 0.0], [-4.709, -1.746, 39.703]], "species": ["Rh", "Rh", "Rh", "Rh", "Rh", "Rh", "Rh", "Rh", "Rh", "Rh", "Rh", "Rh", "Rh", "Rh", "Rh", "Rh", "Rh", "In", "As", "Rh", "Rh", "Rh", "Rh", "Rh", "As", "In", "Rh", "As", "In", "In", "Rh", "Rh", "Rh", "In", "Rh", "As", "Rh", "In", "In", "As", "In", "As", "As", "As", "In", "As", "As", "In", "In", "In", "As", "As", "In", "In", "As", "As", "In", "As", "As", "In", "In", "In", "As", "In", "As", "In", "As", "In", "As", "In", "As", "In", "As", "In", "As", "In", "As", "In", "As", "In", "As", "In", "As", "In", "As", "In", "As", "In", "As", "In", "As", "In", "As", "In", "As", "In", "As", "In", "As", "In", "As", "In", "As", "In", "As", "In", "As", "In", "As", "As", "As", "In", "As", "In", "In", "In", "As", "In", "In", "In", "In", "As", "As", "As", "As", "Rh", "Rh", "Rh", "As", "As", "As", "As", "Rh", "Rh", "Rh", "In", "In", "Rh", "In", "In", "Rh", "Rh", "Rh", "Rh", "Rh", "Rh", "Rh", "Rh", "Rh", "Rh", "Rh", "Rh", "Rh", "Rh", "Rh", "Rh", "Rh", "Rh", "Rh", "Rh", "Rh", "Rh", "Rh", "Rh", "Rh", "Rh", "Rh", "Rh", "Rh", "Rh", "Rh", "Rh", "Rh", "Rh", "Rh", "Rh", "Rh", "Rh", "Rh", "Rh", "Rh", "Rh", "Rh", "Rh", "Rh", "Rh", "Rh", "Rh", "Rh", "Rh", "Rh", "Rh", "Rh", "Rh", "Rh", "Rh", "Rh", "Rh", "Rh", "Rh", "Rh", "Rh", "Rh"], "cartesian_positions_angstrom": [[-8.846, -9.576, -17.862], [-4.503, -2.785, -17.871], [-4.544, -0.025, -17.847], [-8.833, -4.146, -17.829], [-4.557, -10.927, -17.772], [-8.837, -1.412, -17.775], [-4.506, -5.513, -17.787], [-8.806, -6.878, -17.796], [-4.495, -8.209, -17.725], [-6.547, -9.53, -16.686], [-2.175, -2.827, -16.669], [-10.84, -10.891, -16.68], [-2.129, -5.56, -16.636], [-6.486, -6.845, -16.648], [-6.427, -1.357, -16.605], [-10.719, -8.242, -16.584], [-2.244, -0.053, -16.599], [-6.415, -4.119, -16.465], [-4.023, -1.478, -15.797], [-8.46, -2.716, -15.535], [-4.214, -9.633, -15.451], [-8.482, -0.05, -15.457], [-8.773, -10.001, -15.347], [-4.077, -6.976, -15.301], [-8.899, -5.097, -15.245], [-3.916, -4.367, -14.927], [-8.495, -7.409, -14.834], [-6.139, -8.063, -14.578], [-6.383, -10.978, -14.267], [-10.361, -11.912, -14.202], [-5.594, -2.377, -14.053], [-6.354, -5.583, -13.935], [-2.341, -2.401, -13.877], [-10.812, -8.581, -13.834], [-10.688, -5.839, -13.614], [-8.763, -1.458, -13.473], [-8.599, -3.917, -13.097], [-4.326, -6.35, -12.35], [-8.448, -6.519, -12.256], [-6.328, -3.827, -12.24], [-3.985, -1.159, -12.187], [-2.1, -3.971, -12.043], [-10.806, -10.502, -11.886], [-6.821, -11.052, -11.696], [-4.352, -11.894, -11.425], [-4.368, -7.586, -9.913], [-8.58, -7.555, -9.813], [-6.508, -9.182, -9.808], [-10.774, -9.031, -9.716], [-6.436, -3.097, -9.642], [-4.338, -1.559, -9.598], [-8.579, -1.552, -9.567], [-2.152, -3.006, -9.53], [-4.342, -6.186, -7.633], [-10.786, -10.62, -7.577], [-6.45, -10.645, -7.576], [-8.62, -6.131, -7.575], [-6.471, -4.64, -7.528], [-2.169, -4.67, -7.512], [-8.622, -12.14, -7.534], [-12.929, -12.172, -7.503], [-6.478, -3.054, -5.399], [-8.638, -7.635, -5.399], [-2.16, -3.054, -5.399], [-4.319, -7.635, -5.399], [-6.478, -9.162, -5.399], [-4.319, -1.527, -5.399], [-10.797, -9.162, -5.399], [-8.638, -1.527, -5.399], [-4.319, 0.0, -3.239], [-6.478, -4.581, -3.239], [0.0, 0.0, -3.239], [-2.16, -4.581, -3.239], [-4.319, -6.108, -3.239], [-6.478, -10.689, -3.239], [-8.638, -6.108, -3.239], [-10.797, -10.689, -3.239], [-6.478, -9.162, -1.08], [-4.319, -1.527, -1.08], [-10.797, -9.162, -1.08], [-8.638, -1.527, -1.08], [-2.16, -3.054, -1.08], [-4.319, -7.635, -1.08], [-6.478, -3.054, -1.08], [-8.638, -7.635, -1.08], [-4.319, -6.108, 1.08], [-6.478, -10.689, 1.08], [-8.638, -6.108, 1.08], [-10.797, -10.689, 1.08], [-8.638, 0.0, 1.08], [-2.16, -4.581, 1.08], [-4.319, 0.0, 1.08], [-6.478, -4.581, 1.08], [-2.16, -3.054, 3.239], [-4.319, -7.635, 3.239], [-6.478, -3.054, 3.239], [-8.638, -7.635, 3.239], [-10.797, -9.162, 3.239], [-8.638, -1.527, 3.239], [-6.478, -9.162, 3.239], [-4.319, -1.527, 3.239], [-8.638, 0.0, 5.399], [-2.16, -4.581, 5.399], [-4.319, 0.0, 5.399], [-6.478, -4.581, 5.399], [-8.638, -6.108, 5.399], [-10.797, -10.689, 5.399], [-4.319, -6.108, 5.399], [-6.478, -10.689, 5.399], [-8.632, -7.684, 7.548], [-4.292, -7.654, 7.496], [-6.488, -2.964, 7.523], [-8.705, -1.546, 7.498], [-6.466, -9.166, 7.507], [-2.19, -3.104, 7.626], [-10.797, -9.22, 7.629], [-4.294, -1.504, 7.665], [-8.548, -11.795, 9.602], [-12.988, -12.243, 9.642], [-3.984, -6.392, 9.736], [-7.9, -6.97, 9.989], [-10.905, -10.641, 9.899], [-2.012, -4.446, 9.953], [-6.358, -10.4, 9.891], [-6.266, -4.168, 9.98], [-5.232, -1.907, 10.211], [-8.426, -4.599, 11.005], [-4.289, -4.391, 11.362], [-8.554, -2.109, 11.419], [-4.121, -8.393, 11.518], [-9.059, -8.597, 11.913], [-3.651, -1.773, 11.879], [-6.552, -8.718, 11.796], [-1.836, -3.265, 12.23], [-11.01, -9.892, 12.252], [-10.46, -6.01, 12.414], [-6.378, -0.359, 12.468], [-6.511, -3.141, 12.374], [-6.373, -5.965, 12.518], [-6.388, -11.326, 12.623], [-8.434, -7.247, 13.799], [-8.52, -1.795, 13.781], [-8.453, -9.966, 13.8], [-4.106, -3.172, 13.815], [-8.463, -4.488, 13.83], [-4.068, -0.448, 13.849], [-4.1, -11.294, 13.892], [-4.055, -5.862, 13.876], [-4.212, -8.571, 13.828], [-10.445, -8.606, 14.933], [-6.09, -4.489, 14.965], [-6.105, -1.819, 14.944], [-6.094, -9.923, 15.01], [-10.384, -11.288, 14.978], [-6.086, -7.209, 15.009], [-1.775, -3.157, 14.99], [-1.747, -0.462, 15.03], [-10.372, -5.892, 15.079], [-3.715, -9.942, 16.119], [-8.047, -8.585, 16.112], [-3.718, -7.236, 16.109], [-8.02, -0.448, 16.108], [-8.03, -11.287, 16.125], [-8.04, -3.164, 16.122], [-3.734, -1.817, 16.111], [-8.034, -5.85, 16.131], [-3.717, -4.527, 16.122], [-5.672, -11.296, 17.301], [-10.003, -9.948, 17.297], [-5.674, -8.593, 17.31], [-1.367, -1.802, 17.304], [-5.679, -0.446, 17.27], [-10.0, -4.51, 17.318], [-5.691, -3.168, 17.3], [-10.001, -7.249, 17.296], [-5.686, -5.881, 17.292], [-3.342, -0.445, 18.439], [-11.968, -11.314, 18.447], [-7.646, -9.94, 18.431], [-3.344, -3.145, 18.42], [-7.652, -1.805, 18.435], [-3.334, -5.87, 18.438], [-7.657, -4.521, 18.461], [-3.331, -8.606, 18.448], [-7.65, -7.245, 18.433], [-5.314, -1.798, 19.579], [-1.003, -0.442, 19.565], [-9.626, -11.298, 19.569], [-5.301, -4.524, 19.573], [-9.635, -3.147, 19.562], [-5.297, -7.245, 19.585], [-9.623, -5.904, 19.587], [-5.306, -9.958, 19.592], [-9.615, -8.608, 19.589], [-7.254, -3.156, 20.74], [-2.979, -1.792, 20.766], [-7.272, -0.457, 20.726], [-7.28, -5.904, 20.754], [-2.959, -4.5, 20.73], [-7.257, -8.607, 20.769], [-2.949, -7.234, 20.715], [-7.299, -11.285, 20.741], [-11.57, -9.931, 20.758]]}}], "notes_on_the_results": {"notes": ["at electron barriers under 0.11 eV the Fermi level is inside r²SCAN's own conduction band, whose electrons may hold the barrier up", "in all of its cells the two crystals have mixed, so the interface isn't abrupt: the barrier there is that of the mixed layer found, and not of the contact's own crystal and face, and the interface energy includes the heat of that reaction, as far as this thin cell and short search let it go"]}, "run_times": ["structure search with the learned potential PET-MAD, 6 runs (161 to 216 atoms): 569 to 1,355 s each on 16 vCPUs (AMD EPYC, Intel Xeon).", "r²SCAN relaxation in our DFT code (161 atoms): 474 s on 16 vCPUs (AMD EPYC).", "r²SCAN single point in our DFT code (161 atoms): 738 s on 60 vCPUs (AMD EPYC).", "r²SCAN relaxation in our DFT code (203 atoms): 564 s on 60 vCPUs (AMD EPYC).", "r²SCAN single point in our DFT code (203 atoms): 235 s on 60 vCPUs (AMD EPYC)."]}